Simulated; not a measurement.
{"formula": "Cs2NaGdAt6", "space_group": "Fm-3m", "property": "Mössbauer parameters", "of": {"nucleus": "155Gd"}, "method": {"name": "r²SCAN+rVV10", "program": "dft", "known_error": "In our tests its isomer shifts missed 17 measured ones by 0.02 mm/s on average, of a range of 0.7."}, "notes": ["The parameters are for atoms at rest. Velocities are for the γ ray of 86.5 keV.", "The isomer shift is against a source in SmPd₃, from the density at the nucleus by a straight line that is fitted to the measured shifts of 17 sites. Thirteen of those sites are in closely related silicides, and none is in an oxide.", "The values leave out spin–orbit coupling.", "The remaining notes are on the crystal's structure and ground state.", "Nearly all the compounds of At from which the hull is built are copies of like elements' compounds, so a missing competing phase is likelier than usual.", "Spin–orbit coupling, left out unless a result names it, is strong in At. In our r²SCAN tests it raised four astatides' formation energies by 0.2 eV per At atom, lowered KAtF₄'s by as much, and narrowed the astatides' gaps by up to 0.9 eV.", "The gap in r²SCAN+rVV10 is typically 20 to 30% too narrow, by our tests.", "With spin–orbit coupling a gap in r²SCAN+rVV10 is usually too narrow, so it needn't be nearer the real one than the gap without.", "r²SCAN+rVV10 can choose the wrong magnetic order, or give one to a crystal that really has none."], "caution": "The crystal's structure or ground state is in some doubt; see the notes after the results.", "values": {"sites": {"Gd": {"isomer_shift_mm_per_s": 0.53, "quadrupole_coupling_mm_per_s": 0}}}, "structure": {"cell": {"a": 12.475}, "sites": [["Cs", "8c", 0.25, 0.25, 0.25], ["Na", "4a", 0, 0, 0], ["Gd", "4b", 0.5, 0.5, 0.5], ["At", "24e", 0.2512, 0, 0]], "relaxed_in": "r²SCAN+rVV10", "starting_structure": "a guess, made by putting other elements into another crystal's structure, with its cell estimated from like compounds, by learned potentials and a fit to DFT's volumes"}, "ground_state": {"method": "r²SCAN+rVV10", "program": "dft", "energy_above_hull_meV_per_atom": 24, "magnetic_order": "ferromagnetic", "kind_of_order_is_decided_in_this_method": false}, "notes_on_the_results": {"notes": ["No hyperfine field is given, since in our tests at Eu and Gd its contact part was 3 to 8 times the whole measured field.", "The remaining notes are on the crystal's structure and ground state.", "The magnetic order is undecided, since the lowest states are too close to rank with confidence. The spins lie 8.8 Å or more apart and hardly couple, so they would be paramagnetic at all but the lowest temperatures."]}, "run_times": {"this_property": ["r²SCAN+rVV10 single point with electric field gradients (10 atoms, 108 k-points, spin-polarised): 2.0 min on 4 vCPUs (Intel Xeon)."]}}